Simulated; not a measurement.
{"formula": "Rb2AgF6", "space_group": "I4/mmm", "property": "electric field gradients and quadrupole couplings", "method": {"name": "r²SCAN", "program": "dft", "known_error": "In our tests on 74 crystals, none a known magnet or with a U, 83 quadrupole couplings lay typically 10% from the measured ones, but small ones can be far off, and in four salts with nearly degenerate d orbitals Fe's Mössbauer splittings were mostly 1.6 to 3 times too large."}, "notes": ["The gradients are for atoms at rest. Vzz is the tensor's principal value of largest size. A coupling is the size of eQVzz/h, for the isotope's tabulated quadrupole moment Q (Stone, IAEA, INDC(NDS)-0833, 2021). A site's number counts its element's sites in the structure's order.", "The gradients are those of the magnetic state, whose order, uneven filling of the orbitals or slight distortion can give a site a gradient or an asymmetry that the structure's symmetry forbids. Where it makes a site's atoms differ, the largest is given. An NQR line leaves out the hyperfine field of that order, which would split it.", "The remaining notes are on the crystal's structure and ground state.", "r²SCAN can choose the wrong magnetic order, or give one to a crystal that really has none."], "caution": "The crystal's structure or ground state is in some doubt; see the notes after the results.", "values": {"sites": {"Rb": {"Vzz_1e21_V_per_m2": 1.16, "asymmetry": 0.0, "Vzz_axis": "along c", "isotope": "87Rb", "quadrupole_coupling_size_MHz": 3.75, "highest_NQR_line_MHz": 1.88}, "Ag": {"Vzz_1e21_V_per_m2": -18.5, "asymmetry": 0.0}, "F1": {"Vzz_1e21_V_per_m2": 15.9, "asymmetry": 0.0}, "F2": {"Vzz_1e21_V_per_m2": 23.6, "asymmetry": 0.01}}}, "structure": {"cell": {"a": 5.918, "c": 9.046}, "sites": [["Rb", "4d", 0, 0.5, 0.25], ["Ag", "2a", 0, 0, 0], ["F", "4e", 0, 0, 0.2312], ["F", "8h", 0.23, 0.23, 0]], "relaxed_in": "r²SCAN", "starting_structure": "a calculated one from the Alexandria database"}, "ground_state": {"method": "r²SCAN", "program": "dft", "energy_above_hull_meV_per_atom": 8, "magnetic_order": "antiferromagnetic"}, "notes_on_the_results": {"notes": ["The remaining notes are on the crystal's structure and ground state.", "The crystal's relaxation began in space group Fm-3m with 9 atoms in the primitive cell, and didn't keep that symmetry.", "The crystal lies 8 meV per atom above another structure of this formula, one from OQMD in space group C2/m.", "Without a U, the gap in r²SCAN of a compound with moments on an open d shell can be several times too narrow."]}, "run_times": {"this_property": ["r²SCAN single point with electric field gradients (18 atoms, 128 k-points, spin-polarised): 22 s on 16 vCPUs (Intel Xeon)."]}}